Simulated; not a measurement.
{"formula": "PrAlO3", "space_group": "R-3c", "property": "the electronic and static permittivities, Born charges and optical vibrations at Γ", "method": {"name": "the dielectric response, starting from the crystal as relaxed in r²SCAN+rVV10", "program": "our DFT code", "run_in": "r²SCAN+rVV10", "as_run": ["Our DFT code calculated the response to a field by perturbation theory in r²SCAN, and the vibrations at Γ from displacements in r²SCAN+rVV10, for the relaxed crystal."], "by_quantity": ["birefringence: r²SCAN, of the electrons alone, at long wavelengths; in size", "electronic permittivity: r²SCAN", "refractive index: r²SCAN, of the electrons alone, at long wavelengths"], "in_general": "Perturbation theory gives the electronic permittivity and, except in most magnets, the Born charges. Where it can't take the ground state's functional, another stands in. Harmonic vibrations give the ions' part. Against measurements, r²SCAN's electronic permittivity was typically 5% off (HSE06's 2%), at worst 31% high or 66% low, and the top frequency 3%. Across 120 crystals, r²SCAN's static permittivity was typically 4% off below 20, and 21% above. Our DFT code gives the electrons' response and force constants. A repeat uses VASP. Our own scripts take slopes where runs give only forces or Berry phases, impose symmetry and sum rules, find the modes, and apply Gonze and Lee's formulas.", "caveats": ["Our PAW files hold the 4f electrons of Pr in the core, as those of a trivalent ion, so its 4f moments and levels are left out unless a method treats that shell by name."]}, "notes": ["Our DFT code calculated the response to a field by perturbation theory in r²SCAN, and the vibrations at Γ from displacements in r²SCAN+rVV10, for the relaxed crystal."], "structure": {"cell": {"a": 5.339, "c": 12.963}, "sites": [["Pr", "6a", 0, 0, 0.25], ["Al", "6b", 0, 0, 0], ["O", "18e", 0.4598, 0, 0.25]], "relaxed_in": "r²SCAN+rVV10", "starting_structure": "a calculated one from the Materials Project"}, "values": {"electronic_permittivity": "4.3 (in r²SCAN)", "static_permittivity": 22.7, "refractive_index": "2.074 (in r²SCAN)", "birefringence": "0.02 (in r²SCAN)", "lowest_optical_vibration_at_Γ_in_cm⁻¹": 56, "highest_vibration_at_Γ_without_the_longitudinal_shift_in_cm⁻¹": 780, "highest_vibration_at_Γ_with_the_longitudinal_shift_in_cm⁻¹": 780}, "notes_on_the_results": {"notes": ["Electronic permittivity ε∞, with the ions held: 4.33 in the plane of a and b and 4.25 along c, with a mean of 4.30. Well below the gap and above the vibrations, the mean gives a refractive index of 2.074, and the birefringence is 0.020, with the lower index for a field along c.", "Born charges in e, as means over directions: Pr +4.28, Al +2.95, O −2.41.", "Static permittivity, with the ions free and the cell held: 20.5 in the plane of a and b and 27.0 along c, with a mean of 22.7. Of the 18.4 that the ions add to the mean, 7.60 comes from the vibration at 202 cm⁻¹ (kinetic energy 51% O, 33% Pr and 16% Al), 6.24 from that at 166 cm⁻¹ (54% O, 34% Pr and 13% Al) and 2.95 from that at 438 cm⁻¹ (62% Al and 37% O). The polar vibrations' mean frequency, weighted by what each adds and taken over inverse squares, is 206 cm⁻¹.", "Optical vibrations at Γ, without the longitudinal shift, run from 56 to 780 cm⁻¹, and number 27. The lowest one's kinetic energy is 92% O, and the highest one's 100% O. With the field that a long polar wave brings, the polar vibrations reach 753 cm⁻¹ at most, so the highest frequency is still the 780 of one that isn't polar."]}, "run_times": {"this_calculation": ["Our DFT code, r²SCAN+rVV10 finite-difference Γ-point phonons with their ground state (10 atoms, 108 k-points): 79 s on 16 vCPUs (AMD EPYC).", "Our DFT code, r²SCAN DFPT permittivity and Born charges with their ground state (10 atoms, 108 k-points, 144-point k-mesh for the field's response in a reduced basis): 88 s on 4 vCPUs (AMD EPYC).", "Together these used 27 vCPU-minutes."]}}